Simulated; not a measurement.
{"formula": "Ca2PtAuN", "space_group": "P4/mmm", "property": "band gap", "method": {"name": "HSE06, without phonons or spin–orbit coupling, but for the values that name the coupling", "program": "dft", "known_error": "In our tests HSE06 closed several narrow gaps, of up to 0.3 eV, and an optical one of 0.75 eV. A zero can also be false where the real crystal has a lower symmetry."}, "notes": ["The calculation keeps the crystal's symmetry, so it could miss a gap that needs orbitals or charges to order, or atoms to pair."], "values": {"band_gap_eV": 0.0, "band_gap_with_spin_orbit_eV": 0.0}, "structure": {"cell": {"a": 4.993, "c": 3.854}, "sites": [["Ca", "2e", 0, 0.5, 0.5], ["Pt", "1a", 0, 0, 0], ["Au", "1c", 0.5, 0.5, 0], ["N", "1b", 0, 0, 0.5]], "relaxed_in": "r²SCAN", "starting_structure": "a calculated one from the Alexandria database"}, "ground_state": {"method": "r²SCAN", "program": "dft", "energy_above_hull_meV_per_atom": 56, "band_gap_eV": 0.0, "band_gap_with_spin_orbit_eV": 0.0, "magnetic_order": "none"}, "notes_on_the_results": {"notes": ["When HSE06 is made self-consistent with spin–orbit coupling, there is still no gap."]}, "run_times": {"this_property": ["HSE06 single point with band energies (5 atoms, 224 k-points, bands at 6 k-points): 16 s on 16 vCPUs (AMD EPYC).", "HSE06 single point (5 atoms, 224 k-points): 12 s on 16 vCPUs (AMD EPYC).", "r²SCAN+SOC single point with band energies (5 atoms, 300 k-points, with a search for the band edges over many further k-points): 9 s on 16 vCPUs (AMD EPYC).", "HSE06+SOC single point with band energies (5 atoms, 224 k-points, bands at 3 k-points): 1.7 min on 16 vCPUs (AMD EPYC).", "Together these used 38 vCPU-minutes."]}}